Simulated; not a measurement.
{"formula": "Hf2ZrIn", "space_group": "P4/mmm", "property": "plasma frequency and Fermi velocity", "method": {"name": "r²SCAN", "program": "The DFT code and BoltzTraP2 26.3.1", "known_error": "In our tests on 28 metals, its plasma frequencies missed the measured ones by 13% in the median and were mostly too high, most of all in the magnets Fe and FeSn, at 1.7 and 2.6 times the measured."}, "notes": ["BoltzTraP2 interpolated the bands from 540 irreducible k-points. The sums over the Fermi surface are at 300 K, without spin–orbit coupling. The plasma frequency is Drude's, unscreened. All electrons are taken to have one mean free path λ, which isn't calculated. Correlations that make electrons heavier are left out."], "structure": {"cell": {"a": 4.425, "c": 4.444}, "sites": [["Hf", "2e", 0, 0.5, 0.5], ["Zr", "1a", 0, 0, 0], ["In", "1c", 0.5, 0.5, 0]], "relaxed_in": "r²SCAN", "starting_structure": "a calculated one from the Open Quantum Materials Database"}, "values": {"plasma_frequency_eV": 3.74, "rms_fermi_velocity_1e5_m_per_s": 3.95, "resistivity_times_mean_free_path_1e-16_ohm_m2": 14.2, "lowest_plasma_frequency_eV": 3.67, "highest_plasma_frequency_eV": 3.88, "resistivity_times_mean_free_path_along_best_axis_1e-16_ohm_m2": 13.4, "resistivity_times_mean_free_path_along_worst_axis_1e-16_ohm_m2": 14.7}, "ground_state": {"method": "r²SCAN", "program": "dft", "energy_above_hull_meV_per_atom": 6, "magnetic_order": "none"}, "notes_on_the_results": {"notes": ["The plasma frequency is 3.67 eV in the ab plane and 3.88 along c, with a root mean square of 3.74. On their own k-mesh, these sums have 0.75 states per eV and atom at the Fermi level.", "The resistivity times λ is 14.7 × 10⁻¹⁶ Ω m² in the ab plane and 13.4 along c, with a harmonic mean of 14.2."]}, "run_times": {"this_property": ["r²SCAN single point with band energies, 5 runs (4 atoms, 490 k-points): from 12 s (bands at 100 k-points) to 21 s (bands at 320 k-points) on 4 vCPUs (AMD EPYC), summing to 79 s.", "BoltzTraP2, band interpolation and Boltzmann transport, 3 runs (4 atoms, 4 bands): from 4 s (100 irreducible k-points) to 5 s (225 irreducible k-points) on 4 vCPUs (AMD EPYC), summing to 13 s.", "Together these used 6.1 vCPU-minutes."]}}